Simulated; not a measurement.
{"formula": "Na2SiO2(OH)2·4H2O", "space_group": "P-1", "property": "point defect", "of": {"defect": "Na vacancy", "site": ["Na", "2i", 0.3168, 0.5429, 0.6502]}, "method": {"name": "r²SCAN+rVV10 supercell at one k-point, searched from several starting structures in PBEsol, corrected for its size, and set against HSE06's band edges", "program": "VASP 6.6.1, with our DFT code for the band edges and the permittivity, and pydefect 0.10.1 for the correction"}, "notes": ["The remaining notes are on the crystal's structure and ground state.", "The gap in r²SCAN+rVV10 is typically 20 to 30% too narrow, by our tests."], "caution": "Some of these results are doubtful; see the notes after them.", "structure": {"cell": {"a": 6.593, "b": 7.843, "c": 8.425, "alpha": 108.71, "beta": 98.05, "gamma": 105.1}, "sites": [["Na", "2i", 0.129, 0.3133, 0.1612], ["Na", "2i", 0.3168, 0.5429, 0.6502], ["H", "2i", 0.0062, 0.8437, 0.2143], ["H", "2i", 0.0703, 0.7697, 0.5797], ["H", "2i", 0.1395, 0.1671, 0.4131], ["H", "2i", 0.1533, 0.469, 0.8915], ["H", "2i", 0.2488, 0.1908, 0.8454], ["H", "2i", 0.2821, 0.9181, 0.4399], ["H", "2i", 0.2912, 0.6869, 0.9879], ["H", "2i", 0.3846, 0.6795, 0.4051], ["H", "2i", 0.422, 0.139, 0.0422], ["H", "2i", 0.4586, 0.68, 0.2385], ["Si", "2i", 0.4699, 0.0359, 0.2667], ["O", "2i", 0.0868, 0.2745, 0.4215], ["O", "2i", 0.1286, 0.2398, 0.8729], ["O", "2i", 0.1722, 0.5959, 0.8868], ["O", "2i", 0.2598, 0.9761, 0.3511], ["O", "2i", 0.3254, 0.8167, 0.5766], ["O", "2i", 0.3847, 0.1541, 0.1551], ["O", "2i", 0.4198, 0.5964, 0.3032], ["O", "2i", 0.4876, 0.1483, 0.857]], "relaxed_in": "r²SCAN+rVV10", "starting_structure": "a calculated one from the Materials Project"}, "values": {"stable_charges": null, "transition_levels": null, "formation_energy_with_fermi_level_at_valence_band_top_eV": null, "formation_energy_with_fermi_level_in_mid_gap_eV": null}, "ground_state": {"method": "r²SCAN+rVV10", "program": "our DFT code", "energy_above_hull_meV_per_atom": 3, "magnetic_order": "none"}, "notes_on_the_results": {"notes": ["Charges from +1 to −1 were calculated, in a supercell of 126 atoms whose images lie 9.5 Å apart. There, at one mean-value k-point, away from Γ, VASP relaxed six defect structures with PBEsol, and then, with r²SCAN+rVV10, the best at each charge that the defect held. A relaxation stops, often at its first step in the second functional, once it is predicted to gain under 4 meV more in the first or 8 meV in the second, and that gain is counted. One that runs out of steps may have up to 50 meV left. The size correction (after Kumagai and Oba) uses a static permittivity of 4.3 to 5.3 by axis. Of two sites it is on the one that is lowest at a charge of −1, by 0.48 eV in PBEsol. Its other charges were started only there, and on another site its levels may differ.", "The band edges are HSE06's, by our DFT code, 6.4 eV apart. Aligned by the mean electrostatic potential, HSE06's valence-band top lies 0.78 eV below r²SCAN+rVV10's, and its conduction-band bottom 0.47 eV above r²SCAN+rVV10's, whose gap is 5.16 eV with the supercell's settings. Unless it is said below, a deep level stays put while those edges move, so its depth changes by that edge's shift.", "The defect's levels aren't settled, since at a charge of +1 and 0 a run didn't finish or didn't settle.", "The study goes on without counting those runs of the defect, so none of the numbers below is settled. That leaves no calculated state at a charge of +1, though one there may be stable. It may lie far lower, so any formation energy below may be far too high, and any charge beyond those that were calculated is a guess. As the Fermi level rises through the gap, the defect's charge goes from 0 to −1. (0/−1) lies 2.67 eV above the valence-band top and 3.74 eV below the conduction-band bottom: its hole traps itself on a single O (one with 2 H and 1 Na neighbours). That comes from the closed shell's own orbital, counted from the band edge, which avoids the self-interaction that spreads such a carrier. This level moves with that edge, so HSE06's shift is no part of its depth.", "At a charge of −1, its 5 nearest O (at first 2.29 to 2.52 Å away) move about 0.2 Å outwards, and its 4 nearest H (at first 2.58 to 2.80 Å away) move by up to 0.1 Å outwards and 0.1 Å inwards. At a charge of 0 the defect has the trapped hole. 96% of its orbital is on one O. The O's 2 bonds to H, of 0.98 Å, lengthen by between 0.03 and 0.54 Å, and its bond to Na, of 2.22 Å, lengthens by 0.13 Å. A bond forms between one H and one O, which close from 1.74 to 1.01 Å.", "Formation energy, not settled: 1.06 eV with the Fermi level in mid-gap (1.60 eV at the valence-band top and −2.14 eV at the conduction-band bottom), under the conditions of growth that favour the defect most, with a chemical potential, counted from the element at 0 K, of −2.55 eV for Na, in equilibrium with O₂ gas at 1000 K and 1 bar, solid Na₂SiO₃ from the Materials Project and solid Na₂Si₂O₅ from the Materials Project. Under the conditions that favour it least, it costs 0.41 eV more. Where the energy is below zero, the defect would form until it had moved the Fermi level. These energies put the crystal 3 meV per atom above its competing phases of other formulas, which is within the functional's error, so it is taken as level with them, which narrows the chemical potentials' range or fixes them.", "At a charge of 0 the defect can capture an electron from the conduction-band bottom, which frees 3.74 eV. Its luminescence isn't settled, since its levels aren't, so these numbers are only for information. The atoms then move, by 2.3 amu^½ Å in mass-weighted distance, and give 2.31 eV to phonons, so the emission peaks at 1.43 eV. Of that relaxation, 0.48 eV is the correction for the cell's size, mostly for the ions' polarisation beyond it. The motion and its forces are only those within the cell. By the forces that set off that motion, the phonons' mean energy is 143 meV, and so the Huang–Rhys factor is 16. That makes the band 1.35 eV wide at half its height in the cold, and 1.36 eV at 300 K. The two states' parabolas cross 0.22 eV up, which is the classical barrier to capture without light. Any error in HSE06's gap passes into these energies.", "At a charge of +1 and 0 at least one starting structure didn't settle, or rearranged the whole cell, and is left out."], "on_the_method": {"known_error": "This sort of defect wasn't checked systematically, but donors' levels deeper than 0.1 eV were 0.4 eV from measured ones on average, and anion vacancies' 0.6 eV; formation energies were 0.5 eV off for Schottky and Frenkel pairs, nearly all in halides, and a like calculation of neutral oxygen vacancies was 0.8 eV off."}}, "run_times": {"this_property": ["Our DFT code, r²SCAN single point, 2 runs (42 atoms): 7 s (36 k-points) and 17 s (120 k-points) on 16 vCPUs (AMD EPYC).", "Our DFT code, r²SCAN single point with band energies, 2 runs (42 atoms, 36 k-points): 11 s (bands at 30 k-points) and 21 s (bands at 145 k-points) on 16 vCPUs (AMD EPYC).", "Our DFT code, HSE06 single point with band energies (42 atoms, 18 k-points, bands at 1 k-point): 1.7 min on 16 vCPUs (AMD EPYC).", "Our DFT code, r²SCAN single point with band energies (42 atoms, 60 k-points, bands at 4 k-points): 26 s on 16 vCPUs (AMD EPYC).", "Our DFT code, r²SCAN DFPT Γ-point phonons, permittivity and Born charges with their ground state (42 atoms, 36 k-points, further k-points of its own for the field's response): 87 s on 16 vCPUs (AMD EPYC).", "pydefect, finite-size charge corrections, 15 runs: 2 to 5 s each on 4 vCPUs, summing to 51 s.", "Its runs, timed or not, include those on the perfect crystal, and any on an element, but not those behind its hull of competing phases."]}}